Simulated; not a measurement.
{"formula": "MgMnN2", "space_group": "R-3m", "property": "electronic permittivity and Born charges", "method": {"name": "HSE06 perturbation theory, with the ions held, on the structure from r²SCAN, in its magnetic order and averaged over that order's domains", "program": "dft", "known_error": "In our tests of HSE06 on 15 magnetic insulators, beside four in which it gave no value or didn't finish, the electronic permittivity was typically 6% from the measured one, and no crystal's mean error was much over 10%, except in two compounds of Eu, whose values were 20 and 51% too high."}, "notes": ["The indices and the reflectance, at normal incidence, hold well below the gap and above the vibrations, and the polarisability is by Clausius and Mossotti's relation. A single permittivity is a mean over directions, and the single index and the reflectance follow from the mean electronic permittivity. The principal indices are listed lowest first, and the birefringence is their spread.", "Tensors have x along a and y in the plane of a and b, and a Born tensor is that of the atom at its site's listed position, with a row for each direction of the field.", "The structure's stability wasn't tested in HSE06.", "The remaining notes are on the crystal's structure and ground state.", "r²SCAN can choose the wrong magnetic order, or give one to a crystal that really has none."], "caution": "Some of these results are doubtful; see the notes after them.", "values": {"electronic_permittivity": 9.85, "refractive_index": 3.14, "principal_refractive_indices": [2.506, 3.411, 3.411], "birefringence": 0.905, "reflectance_below_the_gap": 0.267, "electronic_polarisability_Å3_per_formula_unit": 6.45, "electronic_permittivity_tensor": [[11.6, 0, 0], [0, 11.6, 0], [0, 0, 6.28]], "born_charges_e": [{"site": "Mg", "mean": 2.51, "tensor": [[2.1, 0, 0], [0, 2.1, 0], [0, 0, 3.34]]}, {"site": "Mn", "mean": 3.67, "tensor": [[4.96, 0, 0], [0, 4.96, 0], [0, 0, 1.08]]}, {"site": "N", "mean": -3.09, "tensor": [[-3.53, 0, 0], [0, -3.53, 0], [0, 0, -2.21]]}]}, "structure": {"cell": {"a": 2.92, "c": 14.7}, "sites": [["Mg", "3a", 0, 0, 0], ["Mn", "3b", 0, 0, 0.5], ["N", "6c", 0, 0, 0.2413]], "relaxed_in": "r²SCAN", "starting_structure": "a calculated one from the Materials Project"}, "ground_state": {"method": "r²SCAN", "program": "dft", "energy_above_hull_meV_per_atom": 0, "magnetic_order": "antiferromagnetic"}, "notes_on_the_results": {"notes": ["Where the gap without exact exchange is narrow or closed, as it is here, HSE06's electronic permittivity can be far off.", "The remaining notes are on the crystal's structure and ground state.", "A non-collinear magnetic order, of which none was calculated, is likely to be lower.", "In its magnetic order, a distortion strains the crystal by up to 0.2% and shifts atoms by up to 0.02 Å, which is averaged out in the structure that is given.", "Without a U, the gap in r²SCAN of a compound with moments on an open d shell can be several times too narrow."]}, "run_times": {"this_property": ["HSE06 single point (16 atoms, 60 k-points, spin-polarised): 24 s on 16 vCPUs (AMD EPYC).", "HSE06 DFPT permittivity and Born charges with their ground state (16 atoms, 60 k-points, further k-points of its own for the field's response, spin-polarised): 7.9 min on 32 vCPUs (AMD EPYC).", "Together these used 4.3 vCPU-hours."]}}